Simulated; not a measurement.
{"formula": "MgB2", "space_group": "P6/mmm", "property": "sound speeds, the Debye temperature, and rough estimates of the thermal conductivity", "method": {"name": "Christoffel's equation for sound, starting from the crystal as relaxed in r²SCAN", "program": "dft", "run_in": "r²SCAN", "by_quantity": ["Debye temperature, longitudinal speed of sound, transverse speed of sound: r²SCAN, from the elastic constants"], "in_general": "The elastic constants, from strained cells in the ground state's own method, give the speeds and the Debye temperature. Cahill's model gives the conductivity of a glass, and Slack's formula a rough one for the crystal, with no scattering calculated and the anharmonicity guessed from Poisson's ratio. In our test on 51 measured crystals, with r²SCAN's elastic constants, Slack's was typically off by a factor of 2.6, either way. The ground state's own program gives the stresses. Our own scripts fit the elastic constants to them, and apply the published formulas."}, "structure": {"cell": {"a": 3.068, "c": 3.514}, "sites": [["Mg", "1a", 0, 0, 0], ["B", "2d", "1/3", "2/3", 0.5]], "relaxed_in": "r²SCAN", "starting_structure": "a measured one from the Crystallography Open Database"}, "values": {"longitudinal_sound_speed_of_a_polycrystal_in_km/s": 11.02, "shear_sound_speed_of_a_polycrystal_in_km/s": 6.92, "Debye_mean_of_the_sound_speeds_in_km/s": 7.42, "highest_sound_speed_in_any_direction_in_km/s": 12.96, "lowest_sound_speed_in_any_direction_in_km/s": 5.32, "acoustic_impedance_of_a_polycrystal_in_MRayl": 29.3, "Debye_temperature_from_the_elastic_constants_in_K": 1041, "least_lattice_thermal_conductivity_at_300_K_by_Cahill's_model_in_W/(m_K)": 1.75, "lattice_thermal_conductivity_at_300_K_by_Slack's_formula_in_W/(m_K)": null}, "notes_on_the_results": {"notes": ["Sound, from the elastic constants by the DFT code's r²SCAN: in a polycrystal 11.02 km/s lengthwise and 6.92 in shear, from a bulk modulus of 153 GPa, a shear modulus of 128 GPa and a density of 2.66 g/cm³. Its acoustic impedance is 29.3 MRayl.", "The three waves' speeds in km/s are 12.96, 8.61 and 5.32 along a; 10.28, 5.32 and 5.32 along c. Over all directions they range from 5.32 to 12.96.", "Debye temperature: 1041 K, from a mean speed of 7.42 km/s, which is over the single crystal's directions and weights the slowest waves most.", "Cahill's model gives 1.75 W/(m K) at 300 K for the conductivity that its lattice would have as a glass, which is roughly the least that it could have.", "In r²SCAN it is a metal, whose electrons carry and scatter heat, so Slack's estimate is left out."]}, "run_times": {"this_calculation": ["r²SCAN relaxation in a fixed cell for the elastic constants, 4 runs (3 atoms, 12,096 k-points): from 3 s (1 step) to 55 s (3 steps) on 16 vCPUs (AMD EPYC), summing to 85 s."]}}